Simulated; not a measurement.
{"formula": "Ac2O2Te", "space_group": "I4/mmm", "property": "elastic stiffness", "method": {"name": "r²SCAN, from the stresses under strains of about 1% with the atoms relaxed, at 0 K", "program": "dft", "known_error": "In our tests of r²SCAN on semiconductors and insulators without moments, the bulk modulus was typically 6% from the measured one (167 crystals), and the shear modulus 4%, mostly too high (57)."}, "notes": ["The constants are the independent ones, in Voigt's notation, with x along a and y in the plane of a and b.", "The first three moduli are a polycrystal's, as Hill's means of Reuss's and Voigt's bounds, and they give the sound speeds and the Debye temperature. The hydrostatic bulk modulus is a single crystal's, in the limit of zero pressure. The minimum conductivity is Cahill's estimate of what vibrations alone would carry in the same solid fully disordered, at high temperature, and isn't the crystal's.", "An elastically stable crystal can still have unstable vibrations.", "The values leave out spin–orbit coupling.", "The remaining notes are on the crystal's structure and ground state.", "The gap in r²SCAN is typically 20 to 30% too narrow, by our tests.", "With spin–orbit coupling a gap in r²SCAN is usually too narrow, so it needn't be nearer the real one than the gap without."], "values": {"bulk_modulus_GPa": 65.2, "shear_modulus_GPa": 33.4, "young_modulus_GPa": 85.6, "poisson_ratio": 0.28, "elastically_stable": true, "elastic_constants_GPa": {"C11": 142, "C12": 34.8, "C13": 37.1, "C33": 95.1, "C44": 21.6, "C66": 46.1}, "density_g_per_cm3": 8.24, "hydrostatic_bulk_modulus_GPa": 64.2, "bulk_modulus_bounds_GPa": [64.2, 66.2], "shear_modulus_bounds_GPa": [31.0, 35.8], "universal_anisotropy_index": 0.8, "bulk_over_shear_modulus": 1.95, "young_moduli_along_x_y_z_GPa": [124, 124, 79.5], "linear_compressibilities_along_x_y_z_per_TPa": [4.14, 4.14, 7.29], "longitudinal_sound_speed_km_per_s": 3.65, "transverse_sound_speed_km_per_s": 2.01, "mean_sound_speed_km_per_s": 2.24, "debye_temperature_K": 229, "minimum_lattice_thermal_conductivity_W_per_m_K": 0.5}, "structure": {"cell": {"a": 4.258, "c": 13.64}, "sites": [["Ac", "4e", 0, 0, 0.3426], ["O", "4d", 0, 0.5, 0.25], ["Te", "2a", 0, 0, 0]], "relaxed_in": "r²SCAN", "starting_structure": "a calculated one from the Alexandria database"}, "ground_state": {"method": "r²SCAN", "program": "dft", "energy_above_hull_meV_per_atom": 0, "magnetic_order": "none"}, "run_times": {"this_property": ["r²SCAN relaxation in a fixed cell for the elastic constants, 5 runs (5 atoms, 147 k-points): from 12 s (1 step) to 71 s (6 steps) on 4 vCPUs (Intel Xeon), summing to 3.6 min."]}}